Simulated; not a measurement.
{"formula": "NbNi9Sn2", "space_group": "P4/mmm", "property": "Bader charges", "method": {"name": "r²SCAN, with Bader's analysis of the density", "program": "our DFT code", "known_error": "In our tests on over 100 crystals, our DFT code's and VASP's mean charges of an element differed by 0.01 e in the median, and by about 0.3 e at most, in perchlorates, where our DFT code's match a calculation with all the electrons."}, "notes": ["Sites are numbered by element in the order of the structure's list, and are given only where an element's atoms differ by 0.05 e or more.", "A Bader charge is not an oxidation state: in a salt it's usually smaller, and in an alloy it also counts how the atoms share the space.", "Our own script averages the atoms' charges, and gives any maximum of the density on a bond between two like atoms of a non-metal or metalloid to those atoms.", "Electrons between the atoms, as in an electride, count as an atom's unless the density has a maximum there.", "The values leave out spin–orbit coupling."], "values": {"mean_charges_e": {"Nb": 1.29, "Ni": -0.26, "Sn": 0.54}, "charges_of_unlike_sites_e": {"Ni1": -0.37, "Ni2": -0.19, "Ni3": -0.2, "Ni4": -0.3}, "mean_basin_volumes_Å3": {"Nb": 12.1, "Ni": 11.8, "Sn": 14.9}}, "structure": {"cell": {"a": 3.679, "c": 10.972}, "sites": [["Nb", "1a", 0, 0, 0], ["Ni", "1c", 0.5, 0.5, 0], ["Ni", "2e", 0, 0.5, 0.5], ["Ni", "2h", 0.5, 0.5, 0.3305], ["Ni", "4i", 0, 0.5, 0.1601], ["Sn", "2g", 0, 0, 0.3329]], "relaxed_in": "r²SCAN", "starting_structure": "a calculated one, made by putting other elements into a structure from the Materials Project or the Crystallography Open Database and relaxing it with the learned potential PET-OMat"}, "ground_state": {"method": "r²SCAN", "program": "our DFT code", "energy_above_hull_meV_per_atom": 1, "magnetic_order": "none"}, "run_times": {"this_property": ["Our DFT code, r²SCAN single point with Bader charges (12 atoms, 588 k-points): 54 s on 4 vCPUs (AMD EPYC)."]}}